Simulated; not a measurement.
{"formula": "SrBiO3", "space_group": "R3", "property": "Seebeck coefficient against doping and temperature", "of": {"carriers": "holes"}, "method": {"name": "Boltzmann equation at a constant relaxation time, on HSE06's bands with spin–orbit coupling, as our own script fitted them to its levels and r²SCAN's", "program": "The DFT code and BoltzTraP2 26.3.1", "known_error": "In our only tests with gaps over 1 eV in r²SCAN, on three oxides and TiCoSb, whose gaps reach 2.2 eV, it fell short of all 14 measured coefficients, typically by a third."}, "notes": ["BoltzTraP2 interpolated the bands from 101 k-points that symmetry leaves distinct, and misses further points near the edges by about 1 meV.", "Each mass is that of one parabolic band with as many holes and the same conductivity or Seebeck coefficient.", "The values without an axis are for grains of all orientations side by side.", "While one sign of carrier conducts, the coefficient depends on how the relaxation time changes with energy, and not on its length. The second set of values has scattering in proportion to the density of states, which in doped crystals missed measurements by more, nearly always falling short, and sometimes had the wrong sign.", "Doping only moves the Fermi level in the static crystal's bands, which is crude at 10²¹ per cm³. Phonon drag and polarons are left out, and whether the crystal can be so doped or so heated isn't calculated.", "The remaining notes are on the crystal's structure and ground state.", "The gap in r²SCAN is typically 20 to 30% too narrow, by our tests."], "caution": "Some of these results are doubtful; see the notes after them.", "structure": {"cell": {"a": 6.001, "c": 15.801}, "sites": [["Sr", "3a", 0, 0, 0], ["Sr", "3a", 0, 0, 0.2686], ["Bi", "3a", 0, 0, 0.4842], ["Bi", "3a", 0, 0, 0.7834], ["O", "9b", 0.0628, 0.388, 0.066], ["O", "9b", 0.068, 0.7305, 0.55]], "relaxed_in": "r²SCAN", "starting_structure": "a calculated one from the Alexandria database"}, "values": {"net_doping_per_cm3": [1e+18, 1e+19, 1e+20, 1e+21], "seebeck_coefficient_microvolt_per_K": {"300 K": [826, 628, 429, 227], "600 K": [846, 647, 448, 246], "900 K": [850, 652, 453, 251]}, "seebeck_coefficient_with_scattering_by_density_of_states_microvolt_per_K": {"300 K": [868, 670, 472, 276], "600 K": [931, 733, 534, 335], "900 K": [947, 749, 550, 349]}, "seebeck_coefficient_by_axis_microvolt_per_K": {"a": {"300 K": [825, 627, 428, 227], "600 K": [844, 645, 446, 244], "900 K": [848, 649, 450, 248]}, "c": {"300 K": [832, 633, 435, 233], "600 K": [868, 669, 471, 270], "900 K": [878, 680, 481, 280]}}, "conductivity_over_relaxation_time_1e18_per_ohm_m_s": {"300 K": [0.0027, 0.027, 0.27, 2.7], "600 K": [0.0024, 0.024, 0.24, 2.3], "900 K": [0.0021, 0.021, 0.21, 2.0]}, "conductivity_over_relaxation_time_by_axis_1e18_per_ohm_m_s": {"a": {"300 K": [0.0038, 0.038, 0.38, 3.7], "600 K": [0.0033, 0.033, 0.32, 3.2], "900 K": [0.0029, 0.029, 0.29, 2.8]}, "c": {"300 K": [0.00059, 0.0059, 0.059, 0.58], "600 K": [0.00057, 0.0057, 0.057, 0.57], "900 K": [0.00057, 0.0057, 0.057, 0.57]}}, "fermi_level_below_the_valence_band_top_eV": {"300 K": [-0.2, -0.14, -0.08, -0.02], "600 K": [-0.43, -0.31, -0.19, -0.07], "900 K": [-0.67, -0.49, -0.31, -0.12]}, "conductivity_mass_in_electron_masses": {"300 K": [10, 10, 10, 11], "600 K": [12, 12, 12, 12], "900 K": [13, 13, 13, 14]}, "seebeck_mass_in_electron_masses": {"300 K": [13, 13, 13, 12], "600 K": [7.6, 7.6, 7.6, 7.1], "900 K": [5.3, 5.3, 5.3, 4.9]}, "highest_power_factor_over_relaxation_time_1e10_W_per_m_K2_s": {"300 K": 14, "600 K": 14, "900 K": 13}, "doping_at_that_power_factor_per_cm3": {"300 K": 1e+21, "600 K": 1e+21, "900 K": 1e+21}, "seebeck_coefficient_at_that_power_factor_microvolt_per_K": {"300 K": 227, "600 K": 246, "900 K": 251}, "gap_of_these_bands_eV": 2.9}, "ground_state": {"method": "r²SCAN", "program": "dft", "energy_above_hull_meV_per_atom": 39, "magnetic_order": "none"}, "notes_on_the_results": {"notes": ["The holes are so heavy that they may hop rather than move in bands, which the calculation assumes.", "The bands are r²SCAN's, corrected by a fit to HSE06's own levels at 47 k-points. Near the edges the fit misses a point that is left out of it by about 2 meV, on average.", "The bands have a gap of 2.90 eV, against a gap of 2.11 eV in r²SCAN with spin–orbit coupling.", "Within 0.3 eV of their top, the valence bands have maxima at a point near k = (0.29, 0.29, 0.96) (2 valleys, in one spin–orbit branch) and at the zone-boundary point k = (0.5, 0, 0.5) (one valley, in one spin–orbit branch, 0.02 eV lower). Here k is in the reciprocal axes of the conventional cell. Valleys with a barrier of under 15 meV between them count as one. Where the coupling parts the spins, a valley that is named for a point may lie beside it.", "The highest power factor is sought among the dopings of 10¹⁷ to 10²¹ per cm³ that give the coefficient the carriers' own sign, and leave the Fermi level within 0.5 eV of the gap. At 300, 600 and 900 K it is still rising at one of those limits.", "The remaining notes are on the crystal's structure and ground state.", "The crystal lies 39 meV per atom above another structure of this formula, a measured one (COD 1008815) in space group P2_1/c."]}, "run_times": {"this_property": ["r²SCAN+SOC single point with band energies, 4 runs (10 atoms, 4×4×4 k-mesh): from 10 s (bands at 6 k-points) to 24 s (bands at 77 k-points) on 16 vCPUs (Intel Xeon), summing to 74 s.", "Gaussian-process model of a hybrid's correction to the bands, 3 runs: 1 to 2 s each on 4 vCPUs (AMD EPYC), summing to 4 s.", "HSE06+SOC single point with band energies, 2 runs (10 atoms, 3×3×3 k-mesh, light settings): 4.1 min (bands at 18 k-points) and 8.6 min (bands at 23 k-points) on 16 vCPUs (Intel Xeon).", "BoltzTraP2, band interpolation and Boltzmann transport (10 atoms, 6 bands, 101 irreducible k-points): 3 s on 4 vCPUs (AMD EPYC).", "BoltzTraP2, band interpolation and search for valleys (10 atoms, 6 bands, 101 irreducible k-points): 2 s on 4 vCPUs (AMD EPYC).", "Together these used 3.7 vCPU-hours."]}}